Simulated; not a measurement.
{"compound": "Ga(C6H15Sb)(tBu)3", "formula": "C18H42GaSb", "g_per_mol": 450.0, "ligands_with_charges_guessed_from_their_bond_lengths": {"C6H15Sb": "C[CH2][Sb]([CH2]C)[CH2]C, bound by 1 Sb", "tBu": "C[C-](C)C, bound by 1 C"}, "crystal": "The start is a measured structure (at 123 K, Schulz and Nieger, 2000, doi:10.1039/a908969a; COD 7009154). As it's used here, it's in P2_1/c and is made of molecules, with 4 C18H42GaSb in a primitive cell.", "method": "Plane-wave PAW DFT in VASP 6.6.1, at 520 eV, without spin–orbit coupling. rev-vdW-DF2 relaxed the crystal, with its cell and in its starting symmetry unless a mode at Γ proved clearly unstable, and the free molecule. r²SCAN-D4, r²SCAN+rVV10 and, in all but the dearest crystals, PBE0-D4 are single points on those structures. The compound is taken to stay this crystal and to evaporate whole: melting, other crystal forms, the loss of a ligand and decomposition weren't calculated, so a value doesn't show that it can be sublimed. Each molecule is in a cube that keeps it over 9 Å from its images, with a dipole correction. The crystal's k-mesh is 2×2×1 for its energies, in a primitive cell of 9.5×14.1×16.0 Å, and repeats over at least 10.5 Å for its relaxation. PBE0's exact exchange is cut off at 7 Å in both phases. No larger or smaller molecule was tried in the vapour. Its vibrations weren't calculated, so it has no vapour pressure, and the crystal's stability is untested.", "known_errors": ["In a check against measurements, rev-vdW-DF2 met our marks for enthalpies and temperatures, but missed our mark for changes between like compounds. They're mostly halides, carbonyls, cyclopentadienyls and β-diketonates, with no amide or alkoxide. Some vibrations, single points and gases' shapes were redone after its first scores.", "On 69 measured crystals the enthalpy's mean error was 13% in rev-vdW-DF2, 13% in r²SCAN-D4, 19% in r²SCAN+rVV10 and 11% in PBE0-D4, with biases of +8%, +3%, +17% and +3%. Part of that is the measurements', as two of one compound differ by 13% on average, in the 39 that have several. In rev-vdW-DF2 the change between 92 like pairs was off by 14 kJ/mol (81% of its mean size), with the right sign in 40 of the 53 changes of 10 kJ/mol or more.", "On 29, the kelvins at which a measured pressure is reached were off by 8%, 12%, 8% and 12%, in that order of methods, and the pressures by a mean 1.0, 1.6, 1.0 and 1.7 powers of ten. For the 16 metal-organics, hypothetical packings included, log10 of the calculated pressure over the measured one averaged +1.2, +1.9, +0.1 and +2.4, and 9 M(acac)3's entropies of sublimation were 12 to 20% too high, which r²SCAN+rVV10's high enthalpies offset.", "Hypothetical packings were off by 24% in 25 enthalpies and 15% in 6 temperatures, in rev-vdW-DF2. The worst temperature, ZrBr4's, was off by -44%.", "A second DFT program, our DFT code, repeated 44 early crystals' static energies on the same structures. It differed by a mean 1.5% in r²SCAN+rVV10, but was always lower in rev-vdW-DF2: by 4 to 7% for compounds with carbon, and by up to 18% for halides.", "In small crystals, 680 eV (six tested) or finer grids (five) moved the static energies by 0.6% at most. Another 3 Å on the least vacuum and the mesh's least repeat (eleven) moved them by up to 0.3%, or 2% in SbI3. A larger cell for the vibrations moved six crystals' entropies by up to 1.6%, and their lowest optical modes by up to 7%, but in 39 whose first cell had forces of over 0.04 eV/Å it moved the entropy by up to 6%, and in 17 of those a low mode by 10 to 58%. ", "For a random 30 early molecules of over 35 atoms, a longer search of the gas's shapes, from another seed, gained at most 0.6 kJ/mol (0.3% of the static energy). "], "spin": {"net_unpaired_electrons": "0", "about": "No other spin of the crystal's own molecule was calculated."}, "sublimation": [{"change": "Ga(C6H15Sb)(tBu)3, crystal → Ga(C6H15Sb)(tBu)3, gas", "static_energy_kJ_per_mol": {"rev-vdW-DF2": 128.1, "r²SCAN-D4": 115.2, "r²SCAN+rVV10": 131.8, "PBE0-D4": 108.2, "range": "23.6 kJ/mol, 20% of their mean size"}, "enthalpy_at_298_K_kJ_per_mol_guessed_as_2RT_less": {"rev-vdW-DF2": 123.2, "r²SCAN-D4": 110.3, "r²SCAN+rVV10": 126.9, "PBE0-D4": 103.2, "range": "23.7 kJ/mol, 20% of their mean size"}}], "parts_of_the_first_static_energy_kJ_per_mol": {"parting_the_rigid_molecules_in_rev-vdW-DF2": 130.1, "their_relaxing_in_the_gas_in_rev-vdW-DF2": -2.0, "the_D4_term_of_r²SCAN-D4": 78.3, "the_D4_term_of_PBE0-D4": 121.2}, "in_rev-vdW-DF2": {"mean_bonds_Å": {"measured": {"Ga–C": 2.044, "Ga–Sb": 2.848}, "relaxed_crystal": {"Ga–C": 2.057, "Ga–Sb": 2.833}, "gas": {"Ga–C": 2.056, "Ga–Sb": 2.874}}, "crystal": {"density_g_per_cm3": 1.4, "short_contacts_between_molecules_Å": {"C···H": 2.78, "H···H": 2.24, "C···C": 3.72}, "space_group": "P2_1/c", "hall_symbol": "-P 2ybc", "cell_Å_and_degrees": [14.101, 9.491, 15.961, 90.0, 91.077, 90.0], "fractional_sites": "Sb 0.2499 0.2583 0.3931; Ga 0.2474 0.5507 0.3575; C 0.1344 0.7143 0.2395; C 0.0367 0.5599 0.3305; C 0.1242 0.4559 0.2123; C 0.3757 0.5193 0.2111; C 0.3980 0.7331 0.2996; C 0.4564 0.4995 0.3501; C 0.1616 0.5524 0.5274; C 0.2040 0.7859 0.4667; C 0.3300 0.6296 0.5253; C 0.4221 0.1840 0.5091; C 0.2648 0.0943 0.2252; C 0.0582 0.1797 0.4749; C 0.1287 0.5686 0.2812; C 0.3765 0.5745 0.3013; C 0.2356 0.6318 0.4764; C 0.3141 0.1731 0.5081; C 0.3211 0.1174 0.3065; C 0.1156 0.1447 0.3976; H 0.1981 0.7256 0.2010; H 0.1350 0.8010 0.2857; H 0.0721 0.7322 0.1972; H 0.9742 0.5705 0.2875; H 0.0310 0.6441 0.3777; H 0.0291 0.4579 0.3630; H 0.1873 0.4565 0.1726; H 0.0613 0.4739 0.1706; H 0.1165 0.3487 0.2382; H 0.3237 0.5746 0.1704; H 0.4466 0.5350 0.1830; H 0.3600 0.4054 0.2077; H 0.3446 0.7925 0.2625; H 0.4678 0.7531 0.2706; H 0.4016 0.7793 0.3630; H 0.4475 0.3839 0.3501; H 0.5258 0.5210 0.3209; H 0.4620 0.5339 0.4159; H 0.0916 0.5484 0.4957; H 0.1518 0.6042 0.5890; H 0.1836 0.4428 0.5407; H 0.1347 0.7956 0.4341; H 0.2559 0.8486 0.4315; H 0.1969 0.8364 0.5292; H 0.3852 0.6919 0.4944; H 0.3576 0.5216 0.5343; H 0.3212 0.6758 0.5888; H 0.4525 0.1387 0.5673; H 0.4458 0.2945 0.5057; H 0.4536 0.1272 0.4561; H 0.3038 0.0251 0.1822; H 0.2510 0.1943 0.1920; H 0.1957 0.0441 0.2361; H 0.9902 0.1221 0.4737; H 0.0412 0.2928 0.4783; H 0.0962 0.1508 0.5334; H 0.2833 0.2308 0.5609; H 0.2899 0.0628 0.5115; H 0.3913 0.1633 0.2947; H 0.3325 0.0179 0.3409; H 0.0763 0.1716 0.3395; H 0.1339 0.0319 0.3947"}, "gas": {"Ga(C6H15Sb)(tBu)3": {"search": "The learned potential OrbMol-v2 relaxed 40 shaken starts, with any groups turned, and no other isomer tried. DFT relaxed the shape that it has in the crystal's start, and the potential's lowest. They ended within 0.3 kJ/mol.", "ligand_atoms_at_bonding_distance": "Ga has 3 C and 1 Sb", "dipole_D": 4.16, "structure_Å": "Sb 1.508 -0.067 0.035; Ga -1.363 0.060 -0.032; C -3.269 -1.912 -0.982; C -1.654 -2.829 0.680; C -0.923 -2.427 -1.652; C -1.406 0.894 -2.903; C -3.089 1.952 -1.399; C -0.704 2.681 -1.338; C -0.928 -0.141 2.931; C -3.241 0.384 2.158; C -1.468 2.136 2.118; C 2.617 2.760 0.786; C 2.537 -0.919 -2.793; C 2.366 -2.173 2.182; C -1.803 -1.888 -0.520; C -1.632 1.472 -1.502; C -1.747 0.645 1.902; C 2.663 1.316 1.278; C 2.685 0.220 -1.788; C 2.535 -1.884 0.692; H -3.433 -1.298 -1.882; H -3.960 -1.552 -0.200; H -3.575 -2.948 -1.235; H -1.921 -3.867 0.386; H -2.311 -2.552 1.518; H -0.618 -2.858 1.059; H -0.980 -1.816 -2.566; H -1.237 -3.457 -1.923; H 0.139 -2.489 -1.355; H -2.088 0.059 -3.129; H -1.582 1.676 -3.671; H -0.373 0.532 -3.041; H -3.811 1.128 -1.528; H -3.303 2.700 -2.190; H -3.302 2.434 -0.431; H 0.358 2.405 -1.462; H -0.928 3.442 -2.115; H -0.811 3.171 -0.359; H -1.080 -1.228 2.858; H -1.213 0.164 3.960; H 0.154 0.055 2.832; H -3.498 -0.684 2.076; H -3.888 0.939 1.459; H -3.515 0.708 3.184; H -2.074 2.778 1.461; H -0.406 2.388 1.950; H -1.707 2.421 3.165; H 3.224 3.414 1.432; H 1.591 3.158 0.785; H 3.010 2.856 -0.239; H 3.159 -0.739 -3.685; H 1.496 -1.029 -3.134; H 2.849 -1.885 -2.367; H 2.913 -3.087 2.468; H 1.310 -2.323 2.451; H 2.753 -1.352 2.805; H 2.269 1.229 2.302; H 3.691 0.918 1.278; H 2.372 1.181 -2.223; H 3.728 0.329 -1.446; H 2.146 -2.711 0.077; H 3.593 -1.734 0.424"}}}, "run_times": ["r²SCAN single point on a molecule, to choose its spin, in VASP (62 atoms): 51 s on 16 vCPUs (AMD EPYC).", "rev-vdW-DF2 relaxation of a crystal and its cell in VASP (248 atoms): 1,022 s on 32 vCPUs (AMD EPYC).", "single points on a crystal, up to r²SCAN+rVV10, in VASP (248 atoms): 798 s on 32 vCPUs (Intel Xeon).", "single points on a crystal, up to PBE0, in VASP (248 atoms): 2,351 s on 32 vCPUs (AMD EPYC).", "rev-vdW-DF2 single point on a molecule in its crystal's shape, in VASP (62 atoms): 161 s on 16 vCPUs (AMD EPYC).", "a search of a molecule's shapes, with the learned potential OrbMol-v2 (62 atoms): 174 s on 8 vCPUs (AMD EPYC).", "rev-vdW-DF2 relaxation of a molecule in VASP, 2 runs (62 atoms): 426 to 533 s each on 16 vCPUs (Intel Xeon).", "single points on a molecule, up to r²SCAN+rVV10, in VASP (62 atoms): 507 s on 16 vCPUs (AMD EPYC).", "single points on a molecule, up to PBE0, in VASP (62 atoms): 239 s on 16 vCPUs (AMD EPYC)."]}